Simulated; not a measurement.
{"formula": "Na2SrCl4", "space_group": "Cmcm", "property": "band gap under pressure", "method": {"name": "r²SCAN+rVV10, from cells of slightly less and more volume with the shape and atoms relaxed, at 0 K", "program": "dft", "known_error": "In our tests of r²SCAN on nine mostly stiff crystals without moments, the gap's dE/d ln V was on average 1.0 eV from the measured one and its dE/dP 7 meV per GPa, though a soft crystal's error per GPa can be many times that."}, "notes": ["The remaining notes are on the crystal's structure and ground state.", "The gap of a halide in r²SCAN+rVV10 is typically 25 to 35% too narrow, by our tests."], "caution": "Some of these results are doubtful; see the notes after them.", "values": {"gap_slope_with_pressure_meV_per_GPa": -22.2, "gap_slope_with_log_volume_eV": 0.63, "least_direct_gap_slope_with_log_volume_eV": null, "hydrostatic_bulk_modulus_GPa": 28.6}, "structure": {"cell": {"a": 3.988, "b": 12.873, "c": 13.218}, "sites": [["Na", "8f", 0, 0.3701, 0.0631], ["Sr", "4c", 0, 0.1159, 0.25], ["Cl", "4a", 0, 0, 0], ["Cl", "4c", 0, 0.4551, 0.25], ["Cl", "8f", 0, 0.2771, 0.6207]], "relaxed_in": "r²SCAN+rVV10", "starting_structure": "a calculated one from the Alexandria database"}, "ground_state": {"method": "r²SCAN+rVV10", "program": "dft", "energy_above_hull_meV_per_atom": 29, "band_gap_eV": 5.64, "magnetic_order": "none"}, "notes_on_the_results": {"notes": ["With 2% less and more volume (steps of 0.02 in ln V), and the shape and atoms relaxed, the pressure changes by +0.60 and −0.54 GPa, which is a bulk modulus of 28.6 GPa. Each 1% of volume changes a by 0.22%, b by 0.49% and c by 0.29%.", "The r²SCAN+rVV10 gap changes by −13 meV when squeezed and by +12 meV when stretched, so dE/d ln V is 0.63 eV and dE/dP is −22.2 meV per GPa.", "The least direct gap changes by +38 meV when squeezed and by −68 meV when stretched. Those make no single slope. The squeezed side alone gives a dE/d ln V of −1.88 eV and the stretched side −3.42, and neither counts as a result.", "A slope of under 1 eV in the volume is within the method's error, so even its sign is unsure.", "The remaining notes are on the crystal's structure and ground state.", "Learned potentials relaxed some other structures of this formula and put them higher, and DFT didn't calculate them, so one may still be lower."]}, "run_times": {"this_property": ["r²SCAN+rVV10 relaxation in a fixed cell, 6 runs (14 atoms, 180 k-points): from 11 s (2 steps) to 24 s (3 steps) on 16 vCPUs (Intel Xeon), summing to 91 s.", "r²SCAN+rVV10 single point with band energies, 3 runs (14 atoms, bands at 31 k-points): from 6 s (40 k-points) to 11 s (24 k-points) on 16 vCPUs (Intel Xeon), summing to 25 s.", "Together these used 31 vCPU-minutes."]}}